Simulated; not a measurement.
{"formula": "FeNi3Cu4", "space_group": "C2/m", "property": "orbital make-up of the electronic states", "method": {"name": "r²SCAN, with Löwdin's projections of the states", "program": "our DFT code", "known_error": "In our tests on 61 crystals, our DFT code and VASP agreed within 0.05 eV on a centre and 1 point on a share nine times in ten, but another choice of orbitals often changes a share by 10 to 60% of itself, and typically moves a centre by 0.1 eV, or by 0.3 for an early metal's d and 0.7 for a metal's p."}, "notes": ["Our DFT code projects the states on free atoms' orbitals, made orthogonal by Löwdin's method, and our own script averages over energy, so counts and shares are approximate.", "A shell's centre is the mean energy of the middle 80% of its filled states, over all its element's atoms, and its marks are the means around their 10% and 90% points. Its count includes its share of the bonds, so a formally empty shell has one too.", "Energies are from the Fermi level, and states are counted down to −12 eV. A shell may have gaps between its marks, so its centre is a mean and needn't be a level. Weight in a distant band can pull a mark far out, and the centre too.", "Densities of states are of both spins, and are converged to about 5%, except beside narrow peaks and in dips. Those at the Fermi level are averaged over about 0.1 eV, so beside a steep edge they take in its tail.", "The rest of the states lies in shells that aren't named, such as most elements' outer s, or in no orbital, as between the atoms. Most metals' empty p shells aren't projected on, so their neighbours' counts and shares take in part of that weight.", "The remaining notes are on the crystal's structure and ground state.", "r²SCAN puts the magnetic metals Cr, Fe and Co too low in energy beside many of their compounds, so one that has been made can seem unstable, most of all where that element is among its competing phases.", "r²SCAN can give a metal moments that are too large, or that the real one lacks, and can choose the wrong order."], "caution": "The crystal's structure or ground state is in some doubt; see the notes after the results.", "values": {"filled_shells": {"Fe 3d": {"electrons_per_atom": 6.6, "centre_eV": -3.35, "lower_mark_eV": -5.3, "upper_mark_eV": -1.0}, "Ni 3d": {"electrons_per_atom": 8.9, "centre_eV": -1.99, "lower_mark_eV": -4.0, "upper_mark_eV": -0.6}, "Cu 3d": {"electrons_per_atom": 9.8, "centre_eV": -3.07, "lower_mark_eV": -4.6, "upper_mark_eV": -1.6}}, "states_at_the_fermi_level_per_eV_per_atom": 0.56, "mean_states_per_eV_per_atom_in_ranges_from_the_fermi_level": {"−1.5 to 0 eV": 1.35, "−0.3 to 0 eV": 0.65, "0 to 0.3 eV": 0.58, "0 to 1.5 eV": 0.53}, "shares_at_the_fermi_level_percent": {"Ni 3d": 53, "Fe 3d": 13, "Cu 3d": 11, "the rest": 23}, "states_at_the_fermi_level_per_eV_per_atom_of_its_element": {"Fe 3d": 0.6, "Ni 3d": 0.8, "Cu 3d": 0.12}}, "structure": {"cell": {"a": 16.477, "b": 2.511, "c": 4.33, "beta": 95.71}, "sites": [["Fe", "2a", 0, 0, 0], ["Ni", "2d", 0, 0.5, 0.5], ["Ni", "4i", 0.1215, 0, 0.3632], ["Cu", "4i", 0.2523, 0, 0.7473], ["Cu", "4i", 0.3732, 0, 0.1374]], "relaxed_in": "r²SCAN", "starting_structure": "a calculated one from the Alexandria database"}, "ground_state": {"method": "r²SCAN", "program": "our DFT code", "energy_above_hull_meV_per_atom": 91, "magnetic_order": "antiferromagnetic", "kind_of_order_is_decided_in_this_method": false}, "notes_on_the_results": {"notes": ["Within 1.5 eV of the Fermi level the density of states, per eV and atom and averaged over about 0.1 eV, is highest (2.40) at −1.40 eV. Within 1.5 eV of the Fermi level it is lowest (0.41) at the upper end of that range.", "The remaining notes are on the crystal's structure and ground state.", "The magnetic order is undecided, since the lowest states are too close to rank with confidence."]}, "run_times": {"this_property": ["Our DFT code, r²SCAN single point with density of states (16 atoms, 336 k-points, 1,560-point k-mesh for the density of states, spin-polarised): 3.3 min on 16 vCPUs (AMD EPYC)."]}}